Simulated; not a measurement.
{"material": "amorphous Sn₇₆Zn₁₄In₁₀ oxide", "family": "amorphous oxide semiconductors", "design": {"base": "Sn", "second": "In", "second_percent": 10, "third": "Zn", "third_percent": 14, "fourth": null, "fourth_percent": 0}, "nominal_atomic_percent": {"In": 3.56, "O": 64.41, "Sn": 27.05, "Zn": 4.98}, "method": "One cell of this glass, which learned potentials quenched from the melt and DFT then relaxed. One cell's values scatter about the glass's. Springs kept the hot anions from pairing. So fast a quench leaves more disorder than a real glass has, and the composition may really crystallise or unmix. VASP then calculated the cells in r²SCAN+rVV10 at one k-point, without spin. A cell counts as relaxed if no force is over 0.15 eV/Å. A learned potential proposes how the ions follow a strain or a field, and directions in which it slides are pinned. That can leave one cell's modulus a fifth too high. The moduli are Voigt's averages, an upper bound. Neighbours are counted within 1.32 times the cation's usual distance to its three nearest anions, and their means are over the cations. The mean bond length averages each kind of bond's median. The formation energy is from the elements' crystals and molecules, whose runs had their own cutoff and k-meshes, with no correction. The electrons' responses are plain r²SCAN's. ε∞ is from our DFT code, by perturbation theory on a 3×3×3 mesh, with the cells as VASP had relaxed them. The ions' part of κ is VASP's, with Born charges from a finite field at one k-point. The spectrum is VASP's, of independent electrons on a 3×3×3 mesh, with the empty bands raised by HSE06's shift. Tauc's line is fitted where α is 30,000 to 200,000 per cm, and no gap is given where it ends well below the cells' lowest transitions. The index is at 633 nm, from our DFT code's ε∞, with that spectrum's dispersion.", "check_against_measurements": {"summary": "Against measurements on dense films and bulk glasses of oxides and oxynitrides, this method's mean error, and its root-mean-square error in a change, were: density 1% low and 5% (45 cases); Young's modulus 18% low and 21% (29 cases); index 1% high and 3% (34 cases); dielectric constant κ 3% low and 37% (76 cases); Tauc gap 13% low and 23% (31 cases, and 1 with no value). Over amorphous materials of all sorts, they were 1% high and 2% for 50 bond lengths, and 1% high and 13% for 53 coordination numbers. No formation energy or thermal conductivity was compared. Those cases had ε∞ from VASP's finite field at one k-point, so the index and κ with our DFT code's ε∞ haven't been compared with measurements.", "properties": {"density": {"bar": "met", "least_change_taken_as_resolved": "12%"}, "Young's modulus": {"bar": "missed, with an error in a change of 21% (23% among films), against a bar of 11% and 64% for predicting no change", "least_change_taken_as_resolved": "26%"}, "refractive index": {"bar": "missed, with an error in a change of 4.1% among films, against a bar of 3.5% and 19% for predicting no change", "least_change_taken_as_resolved": "7%"}, "dielectric constant κ": {"bar": "missed, with an error in a change of 37% (45% among films), against a bar of 15% and 90% for predicting no change", "least_change_taken_as_resolved": "57%"}, "mean bond length": {"bar": "missed, with an error in a change of 2.7% among films, against a bar of 2% and 22% for predicting no change", "least_change_taken_as_resolved": "4%"}, "mean coordination number": {"bar": "missed, with an error in a change of 13% (15% among films), against a bar of 10% and 69% for predicting no change", "least_change_taken_as_resolved": "17%"}}}, "atoms_in_the_cell": {"In": 4, "O": 65, "Sn": 27, "Zn": 5}, "density_g_per_cm3": 6.489, "youngs_modulus_gpa": 120.182, "mean_coordination": 5.722, "mean_bond_length_angstrom": 2.075, "formation_energy_ev_per_atom": -1.732, "static_dielectric_constant": 14.778, "refractive_index": 2.12, "bulk_modulus_gpa": 104.657, "shear_modulus_gpa": 45.92, "electronic_dielectric_constant": 4.272, "hse06_gap_between_levels_at_gamma_ev": 2.371, "failures": [], "structure_from_the_learned_potential": {"cubic_cell_side_angstrom": 10.876, "positions_angstrom": {"In": [[6.099, 6.931, 9.917], [2.631, 0.723, 4.922], [5.022, 2.837, 5.46], [3.806, 5.76, 7.097]], "O": [[4.847, 3.886, 7.25], [5.895, 0.556, 4.834], [2.918, 6.28, 0.537], [3.729, 3.591, 1.329], [9.755, 4.006, 7.802], [3.567, 2.326, 9.542], [6.497, 2.388, 9.464], [9.941, 9.762, 7.648], [1.066, 3.976, 10.304], [8.668, 1.736, 3.841], [3.073, 8.921, 1.665], [9.267, 0.418, 1.262], [9.936, 3.283, 2.075], [2.323, 7.214, 4.039], [4.403, 0.376, 0.715], [9.581, 5.849, 1.725], [7.063, 4.854, 1.859], [4.967, 7.508, 2.938], [2.924, 2.914, 4.589], [7.683, 5.138, 6.94], [2.996, 7.608, 6.462], [1.362, 1.841, 1.828], [10.679, 3.666, 4.993], [9.293, 2.961, 10.302], [1.838, 5.243, 6.356], [1.211, 3.011, 7.654], [10.732, 6.506, 7.313], [7.645, 5.383, 9.561], [1.499, 10.87, 7.051], [7.776, 7.988, 9.002], [9.58, 1.538, 6.568], [1.99, 10.105, 10.534], [8.839, 0.882, 9.094], [4.978, 6.0, 5.269], [8.398, 4.614, 4.226], [3.633, 9.808, 5.155], [4.608, 8.32, 10.437], [6.825, 10.677, 10.201], [6.723, 2.122, 1.339], [10.536, 6.562, 4.428], [0.596, 0.949, 4.503], [4.406, 10.476, 8.452], [7.048, 10.663, 7.149], [1.252, 4.933, 2.555], [5.128, 4.837, 10.193], [0.236, 8.826, 5.297], [5.63, 2.845, 3.476], [1.558, 8.17, 8.843], [9.064, 8.341, 2.56], [3.926, 1.315, 6.51], [5.658, 6.395, 7.934], [5.695, 8.534, 5.927], [8.977, 10.157, 4.933], [2.706, 5.439, 8.878], [8.451, 7.61, 6.51], [7.52, 7.177, 4.178], [0.567, 10.317, 2.31], [6.805, 7.699, 0.863], [3.515, 0.678, 3.026], [10.308, 5.845, 9.699], [0.749, 7.804, 0.95], [9.885, 9.39, 10.14], [7.177, 2.636, 6.141], [0.739, 1.039, 9.341], [6.325, 10.138, 2.376]], "Sn": [[3.135, 4.203, 10.422], [10.171, 9.278, 1.198], [10.425, 1.324, 2.713], [7.775, 0.806, 5.475], [8.005, 1.427, 10.844], [8.887, 3.688, 5.96], [1.163, 7.102, 5.801], [1.948, 6.796, 2.192], [6.664, 6.753, 6.07], [6.308, 4.224, 8.566], [10.255, 2.178, 8.523], [10.185, 4.473, 0.337], [5.039, 10.384, 6.545], [10.684, 10.701, 5.986], [5.48, 0.996, 2.66], [8.914, 6.435, 8.273], [10.276, 4.833, 3.421], [0.666, 9.953, 8.931], [2.579, 8.127, 10.519], [4.146, 7.886, 4.713], [7.705, 6.657, 2.26], [0.822, 4.992, 8.315], [5.162, 8.85, 1.478], [9.241, 8.159, 4.659], [2.389, 0.091, 1.438], [8.174, 9.911, 8.726], [5.058, 0.917, 9.758]], "Zn": [[2.47, 3.23, 2.717], [1.52, 3.424, 5.749], [5.58, 3.979, 1.182], [7.577, 3.263, 3.007], [2.494, 1.522, 8.102]]}}, "structure_relaxed_by_dft": {"cubic_cell_side_angstrom": 10.879, "positions_angstrom": {"In": [[6.107, 6.928, 9.922], [2.631, 0.726, 4.925], [5.012, 2.87, 5.456], [3.807, 5.772, 7.11]], "O": [[4.844, 3.892, 7.257], [5.906, 0.543, 4.822], [2.914, 6.278, 0.544], [3.725, 3.585, 1.328], [9.75, 4.01, 7.803], [3.576, 2.327, 9.535], [6.503, 2.378, 9.449], [9.948, 9.765, 7.646], [1.071, 3.972, 10.312], [8.667, 1.725, 3.835], [3.076, 8.928, 1.676], [9.266, 0.423, 1.255], [9.949, 3.284, 2.081], [2.31, 7.22, 4.04], [4.399, 0.404, 0.717], [9.585, 5.85, 1.726], [7.07, 4.853, 1.853], [4.957, 7.488, 2.94], [2.923, 2.92, 4.59], [7.693, 5.14, 6.927], [2.996, 7.624, 6.468], [1.36, 1.837, 1.818], [10.685, 3.664, 4.997], [9.298, 2.965, 10.306], [1.839, 5.254, 6.364], [1.209, 3.021, 7.664], [10.732, 6.519, 7.321], [7.653, 5.377, 9.557], [1.508, 0.001, 7.043], [7.79, 7.988, 9.025], [9.584, 1.542, 6.571], [2.001, 10.105, 10.532], [8.839, 0.885, 9.088], [4.975, 5.987, 5.27], [8.403, 4.607, 4.225], [3.64, 9.812, 5.139], [4.605, 8.312, 10.437], [6.826, 10.674, 10.205], [6.727, 2.117, 1.344], [10.528, 6.559, 4.443], [0.589, 0.95, 4.498], [4.412, 10.471, 8.444], [7.054, 10.658, 7.147], [1.253, 4.937, 2.558], [5.13, 4.836, 10.194], [0.238, 8.833, 5.298], [5.629, 2.851, 3.475], [1.561, 8.167, 8.832], [9.074, 8.341, 2.572], [3.948, 1.321, 6.504], [5.665, 6.406, 7.933], [5.698, 8.531, 5.927], [8.974, 10.158, 4.936], [2.705, 5.457, 8.89], [8.446, 7.625, 6.523], [7.517, 7.17, 4.183], [0.564, 10.315, 2.31], [6.806, 7.693, 0.873], [3.513, 0.678, 3.032], [10.31, 5.849, 9.709], [0.744, 7.809, 0.951], [9.891, 9.394, 10.139], [7.174, 2.638, 6.136], [0.738, 1.038, 9.348], [6.309, 10.128, 2.38]], "Sn": [[3.14, 4.196, 10.419], [10.161, 9.283, 1.199], [10.427, 1.327, 2.708], [7.778, 0.807, 5.475], [8.004, 1.431, 10.838], [8.891, 3.682, 5.959], [1.159, 7.109, 5.807], [1.941, 6.801, 2.19], [6.665, 6.75, 6.069], [6.309, 4.218, 8.573], [10.259, 2.182, 8.531], [10.195, 4.473, 0.342], [5.046, 10.385, 6.533], [10.686, 10.707, 5.984], [5.476, 0.995, 2.656], [8.917, 6.436, 8.275], [10.282, 4.834, 3.429], [0.673, 9.956, 8.929], [2.577, 8.122, 10.517], [4.139, 7.885, 4.714], [7.715, 6.652, 2.267], [0.823, 5.001, 8.321], [5.158, 8.83, 1.482], [9.237, 8.163, 4.672], [2.392, 0.088, 1.439], [8.179, 9.91, 8.728], [5.059, 0.91, 9.756]], "Zn": [[2.465, 3.234, 2.717], [1.528, 3.431, 5.757], [5.57, 3.988, 1.211], [7.579, 3.259, 3.001], [2.504, 1.528, 8.092]]}}, "run_times": ["r²SCAN response to a field in our DFT code, 4 runs (99 to 101 atoms): 28 to 31 s each on one H100."]}